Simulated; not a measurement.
{"formula": "La3IrSn3Ge2", "space_group": "P-62m", "property": "relaxed structure and formation energy", "method": {"name": "r²SCAN", "program": "dft", "known_error": "On alloys and other crystals with few anions or none in our tests, it missed measured formation enthalpies by 0.05 eV per atom and volumes by 1.5% on average. Its competing phases and elements may have used any of our builds. Put on one zero, their energies agreed within 0.13 meV per atom in nine of ten, but about one magnetic run in fifty ended in another state."}, "notes": ["A learned potential took the relaxation's first steps, and DFT finished it. No distortion of lower symmetry was looked for, except any that an order of spins or orbitals brings, so the crystal may be unstable against one.", "The values with spin–orbit coupling rest on a further run, with no atom moved. All the others leave it out.", "The hull is built from a list of measured and predicted phases of these elements, in the same method. Most of those were relaxed by a learned potential and then loosely by DFT, which in a few left the potential's cell as it was.", "In our tests the cohesive energies of 22 transition metals missed by 0.4 eV per atom on average, and a compound carries its elements' errors in proportion.", "The states at the Fermi level are averaged over about 0.1 eV.", "The formation energy is relative to double hcp La, fcc Ir, grey Sn and diamond Ge.", "Our list of phases has no other structure of this formula, so none was compared.", "r²SCAN puts grey tin, the reference for Sn, about 0.1 eV per atom too far below white tin, the metal (against the real difference in Mehl et al., arXiv:2010.07168). So a metal's formation energy can be about 0.1 eV too high for each Sn atom, as our fit to measured intermetallics also finds, with a wide scatter. That changes its energy above the hull only where elemental Sn is a competing phase."], "structure": {"cell": {"a": 7.735, "c": 4.378}, "sites": [["La", "3f", 0.4047, 0, 0], ["Ir", "1a", 0, 0, 0], ["Sn", "3g", 0.7658, 0, 0.5], ["Ge", "2d", "1/3", "2/3", 0.5]], "relaxed_in": "r²SCAN", "before_relaxation": {"source": "a calculated one from the Alexandria database", "space_group": "P-62m", "cell": {"a": 7.726, "c": 4.402}, "sites": [["La", "3f", 0.4043, 0, 0], ["Ir", "1a", 0, 0, 0], ["Sn", "3g", 0.7627, 0, 0.5], ["Ge", "2d", "1/3", "2/3", 0.5]]}}, "values": {"formation_energy_eV_per_atom": -0.765, "energy_above_hull_meV_per_atom": 98, "cohesive_energy_eV_per_atom": 4.82, "band_gap_eV": 0.0, "states_at_fermi_level_per_eV_per_atom": 0.59, "unenhanced_sommerfeld_coefficient_mJ_per_K2_per_mol_of_atoms": 1.38, "density_g_per_cm3": 8.13, "volume_Å3_per_atom": 25.21, "magnetic_order": "none", "formation_energy_with_spin_orbit_eV_per_atom": -0.763, "band_gap_with_spin_orbit_eV": 0.0, "states_at_fermi_level_with_spin_orbit_per_eV_per_atom": 0.57, "dimensions_of_bonding": 3, "is_polar": false, "nearest_neighbours_Å": {"Ir–Sn": 2.84, "Sn–Ge": 3.04, "La–Ir": 3.13}, "neighbours": {"La": "1 Ir at 3.13 Å, 4 Ge at 3.21 Å and 6 Sn (4 at 3.49 and 2 at 3.55 Å)", "Ir": "6 Sn at 2.84 Å and 3 La at 3.13 Å", "Sn": "2 Ir at 2.84 Å, 2 Ge at 3.04 Å, 2 Sn at 3.14 Å and 6 La (4 at 3.49 and 2 at 3.55 Å)", "Ge": "3 Sn at 3.04 Å and 6 La at 3.21 Å"}, "lowest_mixture_of_other_formulas": [{"formula": "La2Sn3", "space_group": "P-1", "share_of_atoms": 0.556, "formation_energy_eV_per_atom": -0.837, "structure_is_from": "the Materials Project"}, {"formula": "LaIrGe2", "space_group": "Cmcm", "share_of_atoms": 0.444, "formation_energy_eV_per_atom": -0.896, "structure_is_by_analogy": true}], "energy_above_that_mixture_meV_per_atom": 98}, "notes_on_the_results": {"notes": ["No lower state came from starting with parallel spins."]}, "run_times": {"relaxation_and_ground_state": ["The learned potential PET-MAD, first guess at the structure, which DFT may not use (9 atoms): 12 s on 4 vCPUs (AMD EPYC).", "r²SCAN single point, 5 runs (9 atoms): from 11 s (200 k-points, light settings) to 30 s (539 k-points) on 4 vCPUs (AMD EPYC), summing to 1.7 min.", "r²SCAN relaxation (9 atoms, 225 k-points, 4 steps): 26 s on 4 vCPUs (AMD EPYC).", "r²SCAN single point with band energies (9 atoms, 225 k-points, bands at 116 k-points): 10 s on 16 vCPUs (AMD EPYC).", "r²SCAN single point with density of states (9 atoms, 112 k-points, 896-point k-mesh for the density of states): 18 s on 4 vCPUs (AMD EPYC).", "r²SCAN+SOC single point with density of states (9 atoms, 112 k-points, 896-point k-mesh for the density of states): 25 s on 16 vCPUs (AMD EPYC).", "Together these used 20 vCPU-minutes."]}}